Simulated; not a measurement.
{"formula": "MgSiO3", "space_group": "P2_1/c", "property": "vacancy", "of": {"defect": "Mg vacancy", "site": ["Mg", "4e", 0.2441, 0.0127, 0.4573], "charge": 0}, "method": {"name": "r²SCAN supercell, relaxed in a fixed cell", "program": "dft", "known_error": "In 25 pure metals the vacancy's energy was 0.3 eV from the measured one on average and up to 1.1 eV off, and five vacancies other than O's in compounds with a gap were 0.2 to 1.1 eV too low; no alloy or metallic compound was checked, and of magnetic compounds only two oxides, whose O vacancies were 0.3 and 0.9 eV too high."}, "notes": ["It is in a supercell of 120 atoms that repeats every 10.2 Å.", "In the compound the chemical potential of Mg is at most its element's, and wherever it is lower, the vacancy costs less by as much.", "Only the neutral defect was calculated, though in a crystal with a gap a charged one may cost less.", "An element's sites are numbered in the order in which the structure lists them.", "The remaining notes are on the crystal's structure and ground state.", "The gap in r²SCAN is typically 20 to 30% too narrow, by our tests."], "caution": "Some of these results are doubtful; see the notes after them.", "structure": {"cell": {"a": 9.375, "b": 8.81, "c": 5.166, "beta": 103.28}, "sites": [["Mg", "4e", 0.2441, 0.0127, 0.4573], ["Mg", "4e", 0.2489, 0.6536, 0.4652], ["Si", "4e", 0.0536, 0.1629, 0.825], ["Si", "4e", 0.4567, 0.159, 0.2527], ["O", "4e", 0.1057, 0.193, 0.1543], ["O", "4e", 0.1239, 0.6604, 0.7474], ["O", "4e", 0.1344, 0.0176, 0.7447], ["O", "4e", 0.3665, 0.6604, 0.1797], ["O", "4e", 0.3769, 0.5009, 0.6979], ["O", "4e", 0.3938, 0.2185, 0.5115]], "relaxed_in": "r²SCAN", "starting_structure": "a measured one from the Crystallography Open Database"}, "values": {"formation_energy_with_its_atom_put_in_its_element_eV": 9.79, "the_same_with_no_atom_moved_eV": 10.52, "element_as": "hcp Mg (space group P6_3/mmc)", "change_of_net_moment_muB": 2.0}, "ground_state": {"method": "r²SCAN", "program": "dft", "energy_above_hull_meV_per_atom": 0, "magnetic_order": "none"}, "notes_on_the_results": {"notes": ["Of the sites that DFT relaxed, the cheapest is Mg1.", "Relaxing moves the nearest atoms: 5 O by 0.14 Å outwards on average.", "The crystal's gap in r²SCAN is 5.64 eV, and the vacancy leaves 2.0 empty states in it, about 0.4 eV above the valence band.", "Many real oxides, nitrides and halides trap a hole on one or two anions beside a cation's vacancy, and a functional without exact exchange tends to spread it. So such a vacancy's empty levels may lie much deeper in the gap, and nothing here shows that it is a shallow acceptor.", "A learned potential (PET-OMat) gave DFT its first guesses, and found no other low minimum by pushing the atoms around this vacancy. Eight further starting structures for DFT had a new bond between two of the vacancy's anions. Those gave no clearly lower form. Also relaxed: Mg2, 0.86 eV higher (its largest move is O's 0.23 Å)."]}, "run_times": {"this_property": ["The learned potential PET-OMat, relaxations of a supercell with a vacancy (119 atoms, 2 defect positions): 2.6 min on 16 vCPUs (Intel Xeon).", "r²SCAN relaxation in a fixed cell, 21 runs (6 k-points): from 31 s (120 atoms, 5 steps) to 3.1 min (119 atoms, spin-polarised, 8 steps) on 16 vCPUs (AMD EPYC), summing to 38 min.", "r²SCAN single point, 46 runs: from 16 s (40 atoms, 36 k-points) to 1.8 min (119 atoms, 12 k-points, spin-polarised) on 16 vCPUs (AMD EPYC), summing to 54 min.", "r²SCAN single point (40 atoms, 18 k-points): 34 s on 4 vCPUs (AMD EPYC).", "Together these used 25 vCPU-hours.", "Its runs, timed or not, include those on the perfect crystal, but not any shared ones behind its element's energy."]}}